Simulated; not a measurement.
{"formula": "K2ZnNp3O12", "space_group": "C2/m", "property": "band gap", "method": {"name": "HSE06, without phonons or spin–orbit coupling", "program": "dft", "known_error": "We have no test on such magnets, and in our tests on four magnetic dioxides of actinides HSE06 missed the measured gap by 0.3 eV on average."}, "notes": ["The least direct gap is taken within one spin.", "HSE06 with spin–orbit coupling isn't set up here for magnets.", "Spin–orbit coupling, which is left out, splits a partly filled f shell, and may change this gap markedly.", "Coordinates of k are in the reciprocal axes of the conventional cell.", "The remaining notes are on the crystal's structure and ground state.", "A partly filled 5f shell has several states in r²SCAN, and a calculation can end in one that is up to 0.1 eV per atom above the lowest, with another gap and another ranking of the magnetic orders. An order of the 5f electrons can distort a crystal far more here than it really does: in our tests it strained a cubic one by 3.5%.", "The ground state's moments on neptunium are the spins alone, without the orbital moments that spin–orbit coupling brings. The real moments on neptunium, and their order, may be quite different, or they may vanish.", "r²SCAN puts the filled 5f levels of neptunium too high and the empty ones too low, so the real gap may be much wider than r²SCAN's, as it was by 1.5 to 2 eV in our tests of three dioxides.", "The ground state's two gaps alone don't show whether spin–orbit coupling has inverted the bands.", "r²SCAN can choose the wrong magnetic order, or give one to a crystal that really has none."], "caution": "The crystal's structure or ground state is in some doubt; see the notes after the results.", "values": {"band_gap_eV": 2.84, "gap_type": "between opposite spins", "valence_top_at": "Γ", "conduction_bottom_at": "zone-boundary point k = (1, 0, −0.5)", "least_direct_gap_eV": 2.89, "least_direct_gap_at": "Γ", "band_gap_with_spin_orbit_eV": null}, "structure": {"cell": {"a": 12.605, "b": 7.921, "c": 7.338, "beta": 120.72}, "sites": [["K", "4i", 0.3192, 0, 0.488], ["Zn", "2a", 0, 0, 0], ["Np", "2c", 0, 0, 0.5], ["Np", "4e", 0.25, 0.25, 0], ["O", "4i", 0.0614, 0, 0.3148], ["O", "4i", 0.316, 0, 0.0743], ["O", "8j", 0.1307, 0.1874, 0.0645], ["O", "8j", 0.1322, 0.1956, 0.6827]], "relaxed_in": "r²SCAN", "starting_structure": "a calculated one from the Alexandria database"}, "ground_state": {"method": "r²SCAN", "program": "dft", "energy_above_hull_meV_per_atom": 76, "band_gap_eV": 0.66, "band_gap_with_spin_orbit_eV": 0.44, "magnetic_order": "ferromagnetic", "kind_of_order_is_decided_in_this_method": false}, "notes_on_the_results": {"notes": ["The valence top is in the minority spin, and the conduction bottom in the other.", "The remaining notes are on the crystal's structure and ground state.", "The crystal's relaxation began in space group R-3m with 18 atoms in the primitive cell, and didn't keep that symmetry.", "The magnetic order is undecided, since the lowest states are too close to rank with confidence."]}, "run_times": {"this_property": ["HSE06 single point with band energies, 2 runs (18 atoms, 3×3×3 k-mesh, bands at 6 k-points, spin-polarised): 3.4 to 4.3 min each on 16 vCPUs (Intel Xeon).", "PBEsol+U single point, 2 runs (18 atoms, 2×2×2 k-mesh, spin-polarised): 14 to 20 s each on 4 vCPUs (AMD EPYC).", "PBEsol+U search for the lowest filling of the orbitals (18 atoms, 2×2×2 k-mesh, spin-polarised, light settings): 25 s on 4 vCPUs (AMD EPYC).", "Together these used 2.1 vCPU-hours."]}}